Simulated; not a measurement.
{"formula": "GdCBr", "space_group": "C2/m", "property": "orbital make-up of the electronic states", "method": {"name": "r²SCAN+rVV10, with Löwdin's projections of the states", "program": "our DFT code", "known_error": "In our tests on 61 crystals, our DFT code and VASP agreed within 0.05 eV on a centre and 1 point on a share nine times in ten, but another choice of orbitals often changes a share by 10 to 60% of itself, and typically moves a centre by 0.1 eV, or by 0.3 for an early metal's d and 0.7 for a metal's p."}, "notes": ["Our DFT code projects the states on free atoms' orbitals, made orthogonal by Löwdin's method, and our own script averages over energy, so counts and shares are approximate.", "A shell's centre is the mean energy of the middle 80% of its filled states, over all its element's atoms, and its marks are the means around their 10% and 90% points. Its count includes its share of the bonds, so a formally empty shell has one too.", "r²SCAN puts Gd's filled 4f states about 3 eV too high, and its empty ones too low.", "Energies are from the Fermi level, and states are counted down to −12 eV, or −17 for Gd 5d, C 2p and Br 4p. A shell may have gaps between its marks, so its centre is a mean and needn't be a level. Weight in a distant band can pull a mark far out, and the centre too.", "Densities of states are of both spins, and are converged to about 5%, except beside narrow peaks and in dips. Those at the Fermi level are averaged over about 0.1 eV, so beside a steep edge they take in its tail.", "The rest of the states lies in shells that aren't named, such as most elements' outer s, or in no orbital, as between the atoms. Most metals' empty p shells aren't projected on, so their neighbours' counts and shares take in part of that weight.", "The d shell of Gd is wide enough to take in part of the neighbours' states, so its weight in the filled states and at the Fermi level can be too high.", "These states are calculated without spin–orbit coupling, which would split Br 4p and Gd 4f.", "The remaining notes are on the crystal's structure and ground state.", "Without a U, r²SCAN+rVV10 can turn an insulating oxide or halide with moments into a metal."], "caution": "The crystal's structure or ground state is in some doubt; see the notes after the results.", "structure": {"cell": {"a": 7.034, "b": 3.83, "c": 9.974, "beta": 99.9}, "sites": [["Gd", "4i", 0.0906, 0, 0.35], ["C", "4i", 0.4124, 0, 0.4626], ["Br", "4i", 0.2978, 0, 0.8412]], "relaxed_in": "r²SCAN+rVV10", "starting_structure": "a calculated one from the Materials Project"}, "values": {"filled_shells": {"Gd 5d": {"electrons_per_atom": 1.9, "centre_eV": null, "lower_mark_eV": null, "upper_mark_eV": -0.6}, "Gd 4f": {"electrons_per_atom": 7.1, "centre_eV": -5.44, "lower_mark_eV": -5.6, "upper_mark_eV": -5.2}, "C 2p": {"electrons_per_atom": 3.1, "centre_eV": null, "lower_mark_eV": null, "upper_mark_eV": -2.0}, "Br 4p": {"electrons_per_atom": 5.3, "centre_eV": -4.35, "lower_mark_eV": -5.5, "upper_mark_eV": -3.5}}, "states_at_the_fermi_level_per_eV_per_atom": 0.28, "mean_states_per_eV_per_atom_in_ranges_from_the_fermi_level": {"−1.5 to 0 eV": 0.18, "−0.3 to 0 eV": 0.25, "0 to 0.3 eV": 0.24, "0 to 1.5 eV": 0.4}, "shares_at_the_fermi_level_percent": {"Gd 5d": 56, "C 2p": 28, "Gd 4f": 8, "Br 4p": 5, "the rest": 3}, "states_at_the_fermi_level_per_eV_per_atom_of_its_element": {"Gd 5d": 0.47, "Gd 4f": 0.067, "C 2p": 0.24, "Br 4p": 0.04}}, "ground_state": {"method": "r²SCAN+rVV10", "program": "our DFT code", "energy_above_hull_meV_per_atom": 0, "magnetic_order": "antiferromagnetic"}, "notes_on_the_results": {"notes": ["Part of Gd 5d lies far down, among the s bands, which pull its lower mark down to −11.7 eV, and can pull its centre too, which comes out at −4.16 eV, so neither is given as a value.", "Part of C 2p lies far down, among the s bands, which pull its lower mark down to −9.8 eV, and can pull its centre too, which comes out at −4.81 eV, so neither is given as a value.", "Within 1.5 eV of the Fermi level the density of states, per eV and atom and averaged over about 0.1 eV, is highest (2.43) at the upper end of that range. Within 1.5 eV of the Fermi level it is lowest (0.13) at the lower end of that range.", "The remaining notes are on the crystal's structure and ground state.", "r²SCAN+rVV10 can choose the wrong magnetic order in a metal."]}, "run_times": {"this_property": ["Our DFT code, r²SCAN+rVV10 single point with density of states (12 atoms, 500 k-points, 3,240-point k-mesh for the density of states, spin-polarised): 2.2 min on 16 vCPUs (AMD EPYC)."]}}